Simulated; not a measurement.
{"formula": "Lu2W3O12", "space_group": "C2/c", "property": "spin–orbit splittings at the band edges", "method": {"name": "r²SCAN with spin–orbit coupling", "program": "dft", "known_error": "In our tests on 11 semiconductors with no atom heavier than tellurium, r²SCAN's split-off energies were typically 5% under the measured ones (in Carrier and Wei, arXiv:cond-mat/0403409), while its gaps are usually too narrow, and its spin splittings have had only one test against measurement (Sakano et al., arXiv:1205.3005)."}, "notes": ["The bands, and so the gap, were made self-consistent with spin–orbit coupling, with no atom moved.", "The crystal has an inversion, which with time reversal keeps every level twofold, so no band's spins are split.", "r²SCAN puts lutetium's filled 4f level too high, so it may form the valence top here or mix into it, where a real crystal's doesn't.", "Coordinates of k are in the reciprocal axes of the conventional cell.", "The remaining notes are on the crystal's structure and ground state.", "In a wide-gap oxide of Ti, V, Nb, Ta, Mo or W, the gap in r²SCAN is typically 0 to 15% below the measured edge of absorption, by our tests."], "values": {"r²SCAN_gap_without_the_coupling_eV": 4.16, "r²SCAN_gap_with_the_coupling_eV": 4.12, "valence_top_at": "near k = (0.26, 1, 0.13)", "conduction_bottom_at": "Γ", "valence_spin_splitting_meV": 0, "valence_spin_splitting_coefficient_α_eV_Å": 0, "conduction_spin_splitting_meV": 0, "conduction_spin_splitting_coefficient_α_eV_Å": 0}, "structure": {"cell": {"a": 7.497, "b": 11.179, "c": 11.154, "beta": 109.21}, "sites": [["Lu", "8f", 0.1661, 0.1234, 0.0919], ["W", "4e", 0, 0.8699, 0.25], ["W", "8f", 0.1478, 0.3902, 0.5548], ["O", "8f", 0.0517, 0.2806, 0.4399], ["O", "8f", 0.0636, 0.4618, 0.9217], ["O", "8f", 0.1307, 0.0483, 0.4575], ["O", "8f", 0.1304, 0.2073, 0.8954], ["O", "8f", 0.1726, 0.0379, 0.7216], ["O", "8f", 0.2243, 0.3147, 0.7048]], "relaxed_in": "r²SCAN", "starting_structure": "a calculated one from the Materials Project"}, "ground_state": {"method": "r²SCAN", "program": "dft", "energy_above_hull_meV_per_atom": 0, "magnetic_order": "none"}, "notes_on_the_results": {"notes": ["Without the coupling, neither edge is a threefold level that lies clear of the other bands, so no split-off energy is given."]}, "run_times": {"this_property": ["r²SCAN+SOC single point with band energies (34 atoms, 24 k-points, with a search for the band edges over many further k-points): 29 s on 16 vCPUs (AMD EPYC)."]}}